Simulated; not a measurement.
{"series": "The resistivity of O between the sites in conductors for wiring (those whose own defects typically add over 60 µΩ·cm per at.%)", "what_changes": "the conductor, and the site in a compound", "about": "These values are gathered from the members' own records, and the series may have further members that aren't given here. A pair of members is compared in the methods that have both. The methods disagree on it if two put it in opposite orders, each by more than any stated margin, and it's otherwise too close to tell if one is within that margin. Signs are counted likewise. A percentage is null where the mean size is within the margin. Agreement between methods doesn't show that they're right.", "quantities": [{"quantity": "the added resistivity in the dilute limit, in µΩ·cm per at.%, as a mean over directions", "methods_and_checks": ["The cold residual resistivity of a lone relaxed defect, by plane-wave PAW DFT, with no spin–orbit coupling. This method passed its lab check on elemental metals. The main method differed from the measured residual resistivities of 67 solutes and vacancies, in 12 elemental metals, by 30% on average, where our limit for passing is 35%. The 6 vacancies were off by a factor of 1.6 on average (5 too high), and the 12 solutes in cobalt by a factor of 1.6 on average (11 too low). The worst was a magnetic solute, too low by a factor of 4.9 in r²SCAN, but within a quarter in three other functionals. The main method differed from 6 less certain values, among them Ru's only two, by a factor of 2.3 on average. We found no measurement for Rh, Ir or a compound."], "members": [{"member": "CoSi: O between the sites", "r²SCAN": 1100.0, "PBEsol": 810.0, "RPBE": 776.0}, {"member": "MoSi2: O between the sites", "note": "Defects add very much in this crystal, as they do in semimetals. The value is only the slope at vanishing concentration, with the pure, cold crystal's Fermi level. A whole at.% would shift and blur the bands, and may add far less, as it may at room temperature.", "r²SCAN": 43.7, "PBEsol": 42.0, "RPBE": 42.1, "LAK": 45.1}, {"member": "Al3Nb: O between the sites", "note": "Its final runs have a smearing of 0.03 eV, in place of our usual 0.1, unless this note says otherwise. Defects add very much in this crystal, as they do in semimetals. The value is only the slope at vanishing concentration, with the pure, cold crystal's Fermi level. A whole at.% would shift and blur the bands, and may add far less, as it may at room temperature.", "r²SCAN": 20.9, "PBEsol": 21.9, "RPBE": 21.3, "LAK": 19.6}, {"member": "RhSi: O between the sites", "note": "Defects add very much in this crystal, as they do in semimetals. The value is only the slope at vanishing concentration, with the pure, cold crystal's Fermi level. A whole at.% would shift and blur the bands, and may add far less, as it may at room temperature.", "r²SCAN": 156.0, "PBEsol": 162.0, "RPBE": 173.0, "LAK": 159.0}, {"member": "TiSi: O between the sites", "note": "Defects add very much in this crystal, as they do in semimetals. The value is only the slope at vanishing concentration, with the pure, cold crystal's Fermi level. A whole at.% would shift and blur the bands, and may add far less, as it may at room temperature.", "r²SCAN": 44.8, "PBEsol": 43.5, "RPBE": 43.5, "LAK": 43.9}, {"member": "VSi2: O between the sites", "note": "Defects add very much in this crystal, as they do in semimetals. The value is only the slope at vanishing concentration, with the pure, cold crystal's Fermi level. A whole at.% would shift and blur the bands, and may add far less, as it may at room temperature. ", "r²SCAN": 49.3, "PBEsol": 45.8, "RPBE": 47.0, "LAK": 50.9}, {"member": "WSi2: O between the sites", "note": "Defects add very much in this crystal, as they do in semimetals. The value is only the slope at vanishing concentration, with the pure, cold crystal's Fermi level. A whole at.% would shift and blur the bands, and may add far less, as it may at room temperature.", "r²SCAN": 35.9, "PBEsol": 34.1, "RPBE": 34.0, "LAK": 36.2}, {"member": "Al3Ta: O between the sites", "note": "Defects add very much in this crystal, as they do in semimetals. The value is only the slope at vanishing concentration, with the pure, cold crystal's Fermi level. A whole at.% would shift and blur the bands, and may add far less, as it may at room temperature. Spin–orbit coupling, which these values lack, raises the small cell's by 112%. Another form lies within 0.04 eV, and may be the real one.", "r²SCAN": 17.5, "PBEsol": 16.6, "RPBE": 16.5, "LAK": 17.0}, {"member": "Al3V: O between the sites", "note": "Its final runs have a smearing of 0.03 eV, in place of our usual 0.1, unless this note says otherwise. Defects add very much in this crystal, as they do in semimetals. The value is only the slope at vanishing concentration, with the pure, cold crystal's Fermi level. A whole at.% would shift and blur the bands, and may add far less, as it may at room temperature.", "r²SCAN": 37.4, "PBEsol": 34.0, "RPBE": 35.9, "LAK": 42.4}, {"member": "Al5W: O between the sites", "note": "Defects add very much in this crystal, as they do in semimetals. The value is only the slope at vanishing concentration, with the pure, cold crystal's Fermi level. A whole at.% would shift and blur the bands, and may add far less, as it may at room temperature.", "r²SCAN": 8.86, "PBEsol": 8.92, "RPBE": 8.98, "LAK": 9.44}, {"member": "Al6Re: O between the sites", "note": "Defects add very much in this crystal, as they do in semimetals. The value is only the slope at vanishing concentration, with the pure, cold crystal's Fermi level. A whole at.% would shift and blur the bands, and may add far less, as it may at room temperature.", "r²SCAN": 19.2, "PBEsol": 19.4, "RPBE": 19.8, "LAK": 18.2}, {"member": "Al8Mo3: O between the sites", "note": "Defects add very much in this crystal, as they do in semimetals. The value is only the slope at vanishing concentration, with the pure, cold crystal's Fermi level. A whole at.% would shift and blur the bands, and may add far less, as it may at room temperature. The small cell's value is 54% lower, so the large one's may not have converged. Its r²SCAN energy of formation is about 0.3 eV lower than in the small cell, and so may not have converged. In r²SCAN, PBEsol, RPBE and LAK the program warns that the defect's disturbance fills the supercell.", "r²SCAN": 11800.0, "PBEsol": 12300.0, "RPBE": 12700.0, "LAK": 13500.0}, {"member": "FeSi2 (α phase, with no vacancies): O between the sites"}, {"member": "HfSi: O between the sites", "note": "Defects add very much in this crystal, as they do in semimetals. The value is only the slope at vanishing concentration, with the pure, cold crystal's Fermi level. A whole at.% would shift and blur the bands, and may add far less, as it may at room temperature. Spin–orbit coupling, which these values lack, raises the small cell's by 47%.", "r²SCAN": 32.6, "PBEsol": 32.6, "RPBE": 33.0, "LAK": 32.7}, {"member": "PtAl: O between the sites", "note": "Defects add very much in this crystal, as they do in semimetals. The value is only the slope at vanishing concentration, with the pure, cold crystal's Fermi level. A whole at.% would shift and blur the bands, and may add far less, as it may at room temperature. Spin–orbit coupling, which these values lack, raises the small cell's by 32%.", "r²SCAN": 75.2, "PBEsol": 74.1, "RPBE": 83.2, "LAK": 77.4}, {"member": "RhSi (B20): O between the sites", "note": "Defects add very much in this crystal, as they do in semimetals. The value is only the slope at vanishing concentration, with the pure, cold crystal's Fermi level. A whole at.% would shift and blur the bands, and may add far less, as it may at room temperature.", "r²SCAN": 572.0, "PBEsol": 567.0, "RPBE": 518.0, "LAK": 568.0}, {"member": "Ti3Al: O between the sites"}, {"member": "Ti5Si3: O between the sites", "note": "Defects add very much in this crystal, as they do in semimetals. The value is only the slope at vanishing concentration, with the pure, cold crystal's Fermi level. A whole at.% would shift and blur the bands, and may add far less, as it may at room temperature. The small cell's value is 16% higher, so the large one's may not have converged.", "r²SCAN": 12.4, "PBEsol": 12.6, "RPBE": 12.6, "LAK": 12.9}]}]}